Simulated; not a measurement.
{"formula": "Y3Mg2", "space_group": "P4/mmm", "property": "magnetic ground state among collinear orders", "method": {"name": "r²SCAN", "program": "dft", "known_error": "On metals with no moment on V to Ni or in an f shell in our tests, it told rightly whether a magnet has a net moment or is an antiferromagnet in 4 of 7, gave moments to 7 of 18 that have no magnetic order, and made weak magnets' moments several times too large. Its competing phases and elements may have used any of our builds. Put on one zero, their energies agreed within 0.13 meV per atom in nine of ten, but about one magnetic run in fifty ended in another state."}, "notes": ["The moments are spins alone, and a site's is that within a sphere whose radius is about 0.4 of its atom's shortest bond.", "A label such as Y3 counts that element's sites, in the structure's order.", "r²SCAN can give a metal moments that are too large, or that the real one lacks, and can choose the wrong order."], "caution": "Some of these results are doubtful; see the notes after them.", "values": {"magnetic_order": "antiferromagnetic", "kind_of_order_is_decided_in_this_method": true, "net_moment_μB_per_formula_unit": 0.0, "site_moments_μB": {"Y3": [0.08, -0.08], "Y4": [0.34, -0.34]}, "list_of_orders": [{"order": "the ground state's order (spins opposed in none of the Y4–Y4 pairs at 3.77 Å, all at 4.88 Å and all at 15.54 Å)", "energy_meV_per_magnetic_atom": -16.9}, {"order": "parallel spins", "energy_meV_per_magnetic_atom": -6.5}, {"order": "spins opposed in none of the Y4–Y4 pairs at 3.77 Å, none at 4.88 Å and all at 15.54 Å (0.3 to 0.5 μB on Y)", "energy_meV_per_magnetic_atom": -2.6}, {"order": "parallel spins (0.3 to 0.5 μB on Y)", "energy_meV_per_magnetic_atom": 0}]}, "structure": {"cell": {"a": 3.796, "c": 20.111}, "sites": [["Y", "1a", 0, 0, 0], ["Y", "1d", 0.5, 0.5, 0.5], ["Y", "2g", 0, 0, 0.1907], ["Y", "2g", 0, 0, 0.3843], ["Mg", "2h", 0.5, 0.5, 0.0955], ["Mg", "2h", 0.5, 0.5, 0.2868]], "relaxed_in": "r²SCAN", "starting_structure": "a calculated one from the Alexandria database"}, "ground_state": {"method": "r²SCAN", "program": "dft", "energy_above_hull_meV_per_atom": 8}, "notes_on_the_results": {"notes": ["By their coarse meshes of k-points, the list's energies can be several meV off.", "Spins are parallel out to 3.80 Å, and opposed in all of the Y4–Y4 pairs at 4.66 Å and in none at 5.37 Å. The spins form alternating (001) layers, 4.7 to 15.5 Å apart.", "This is the lowest state found from 14 collinear starts. The list's distances and energies, per magnetic atom, are from rougher runs with fewer k-points, on the structure relaxed from parallel spins. With the two compared states relaxed and with the full k-points, this state lies 26 meV per magnetic atom below the state that is the list's zero. The list leaves out further states, from +2.2 up. The atoms that count as magnetic here are 1/3 of the Y."]}}